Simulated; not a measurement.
{"formula": "RbKCdPb", "space_group": "Ama2", "property": "refractive index and optical absorption", "method": {"name": "r²SCAN by independent particles, moved to HSE06's gap, without excitons, local fields, phonons or spin–orbit coupling", "program": "dft", "known_error": "In our tests on 54 crystals with direct gaps over 1.2 eV, it missed the refractive index measured below the gap by 3% on average, while Abbe numbers were about a quarter too high, and absorption near the edge was often only half the measured."}, "notes": ["If p, d or f levels of Pb form a band edge, spin–orbit coupling mixes them, which can brighten a weak or forbidden transition, though not one that parity forbids, and can shrink the spread between polarisations.", "Coordinates of k are in the reciprocal axes of the conventional cell.", "The remaining notes are on the crystal's structure and ground state.", "Without spin–orbit coupling, the gap in r²SCAN of a compound of Pb, Bi or Po can be far wider than the real one, as it is in PbTe and Bi₂Te₃."], "caution": "Some of these results are doubtful; see the notes after them.", "structure": {"cell": {"a": 6.658, "b": 8.728, "c": 11.29}, "sites": [["Rb", "4b", 0.25, 0.1485, 0], ["K", "4b", 0.25, 0.1447, 0.3443], ["Cd", "4a", 0, 0, 0.6769], ["Pb", "4b", 0.25, 0.2654, 0.6691]], "relaxed_in": "r²SCAN", "starting_structure": "a calculated one, made by putting other elements into a structure from the Materials Project or the Crystallography Open Database and relaxing it with the learned potential PET-OMat"}, "values": {"refractive_index_at_long_wavelengths": 3.63, "electronic_permittivity": 13.2, "refractive_index_at_589_nm": 3.17, "refractive_index_at_589_nm_by_polarisation": {"along a": 3.74, "along b": 3.48, "along c": 2.16}, "birefringence_at_long_wavelengths": 0.875, "birefringence_at_589_nm": 1.582, "abbe_number": null, "onset_of_direct_absorption_at_1_per_μm_eV": 0.62, "onset_above_band_gap_eV": 0.27, "onset_of_direct_absorption_at_10_per_μm_eV": 1.4, "direct_absorption_at_589_nm_per_μm": 79, "efficiency_of_an_ideal_solar_cell_0.5_μm_thick_by_direct_absorption_percent": 6.3}, "ground_state": {"method": "r²SCAN", "program": "dft", "energy_above_hull_meV_per_atom": 3, "magnetic_order": "none"}, "notes_on_the_results": {"notes": ["Every transition is moved up by 0.11 eV, which makes the least direct gap 0.60 eV, as in HSE06. The band gap in HSE06 is 0.35 eV, and without phonons nothing is absorbed between the two.", "The transition across r²SCAN's least direct gap, at the zone-boundary point k = (0, 0, 1), is weak: its Kane energy 2|p|²/m is 0.44 eV, as a mean over polarisations (0.00 along a, 0.00 along b and 1.3 along c). The first transition at that point whose mean Kane energy is 1 eV or more lies 1.27 eV higher.", "Some polarisation reaches 1 per μm at 0.60 eV, and at 0.87 eV all of them do, a spread of 0.28 eV. By axis, it is first reached at 0.87 eV along a, 0.81 eV along b and 0.60 eV along c.", "Up to 8 eV, the mean ε₂, smoothed by 0.1 eV, has a peak of 26 at 1.9 eV.", "Light of 589 nm lies above the direct gap, so the index there is the real part of a complex one, which we haven't tested and which can change fast with the wavelength. The mean index doesn't rise from 656 nm to 486, where it is 4.28 and 1.86, so it has no Abbe number.", "Sunlight (AM1.5G) offers 67.8 mA/cm² above the band gap of 0.35 eV, of which a film 500 nm thick on a mirror, with no reflection at its front, absorbs 60.7 by direct transitions. With only the radiative loss of a perfect absorber with that gap, a film's efficiency would be 6.3%.", "Spin–orbit coupling, which is left out, widens the least direct gap by 0.07 eV, and may move the onsets by as much.", "The onsets share the error of HSE06's gap. In our tests on 27 semiconductors to which it gave under 1 eV, HSE06 missed the measured gap by 0.2 eV on average."]}, "run_times": {"this_property": ["HSE06 single point with band energies, 2 runs (8 atoms, 54 k-points): 33 s (bands at 4 k-points) and 55 s (bands at 9 k-points) on 16 vCPUs (Intel Xeon).", "r²SCAN single point with independent-particle optics (8 atoms, 96 k-points, 24-point k-mesh for the optics, 107 bands, k·p interpolation between the k-points): 81 s on 4 vCPUs (Intel Xeon).", "r²SCAN single point with independent-particle optics (8 atoms, 96 k-points, 1 k-point for the optics, 12 empty bands): 47 s on 4 vCPUs (Intel Xeon).", "Together these used 32 vCPU-minutes."]}}